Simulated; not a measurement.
{"formula": "Cd3O2S", "space_group": "Cc", "property": "electronic permittivity and Born charges", "method": {"name": "HSE06 perturbation theory, with the ions held, on the structure from r²SCAN", "program": "dft", "known_error": "In our tests of HSE06 on 19 crystals without moments, the electronic permittivity was typically 2% from the measured one, and at worst 35% too low."}, "notes": ["The structure's stability wasn't tested in HSE06.", "The remaining notes are on the crystal's structure and ground state.", "The gap of an oxide of Zn, Cd, In or tetravalent Sn in r²SCAN is often half the real one."], "caution": "Some of these results are doubtful; see the notes after them.", "structure": {"cell": {"a": 6.493, "b": 11.371, "c": 6.449, "beta": 108.76}, "sites": [["Cd", "4a", 0, 0.0804, 0], ["Cd", "4a", 0.0561, 0.2263, 0.5059], ["Cd", "4a", 0.0568, 0.3956, 0.0427], ["O", "4a", 0.4116, 0.2587, 0.6427], ["O", "4a", 0.4101, 0.4185, 0.1387], ["S", "4a", 0.4112, 0.0903, 0.1324]], "relaxed_in": "r²SCAN", "starting_structure": "a calculated one from the Alexandria database"}, "values": {"electronic_permittivity": null, "refractive_index": null, "principal_refractive_indices": null, "birefringence": null, "reflectance_below_the_gap": null, "electronic_polarisability_Å3_per_formula_unit": null, "electronic_permittivity_tensor": null, "born_charges_e": null}, "ground_state": {"method": "r²SCAN", "program": "dft", "energy_above_hull_meV_per_atom": 88, "magnetic_order": "none"}, "notes_on_the_results": {"notes": ["The numbers that follow are only as calculated, and are too unsure to count as results. The response to a field didn't converge with the k-points of our usual mesh, and no finer one was run.", "Electronic permittivity ε∞, with the ions held: 4.99 along b, and from 4.93 to 5.03 in the plane of a and c, with a mean of 4.98. Well below the gap and above the vibrations, the mean gives a refractive index of 2.232, and the birefringence is 0.021.", "Born charges in e, as means over directions: Cd1 +2.34, Cd2 +2.37, Cd3 +2.25, O1 −2.48, O2 −2.47, S −2.00.", "Where the gap without exact exchange is narrow or closed, as it is here, HSE06's electronic permittivity can be far off."]}, "run_times": {"this_property": ["HSE06 single point (12 atoms, 36 k-points): 36 s on 16 vCPUs (AMD EPYC).", "HSE06 DFPT permittivity and Born charges with their ground state (12 atoms, 36 k-points): 13 min on 16 vCPUs (AMD EPYC).", "Together these used 3.6 vCPU-hours."]}}